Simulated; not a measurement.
{"formula": "La2AuGa3", "space_group": "Fmmm", "property": "electric field gradients and quadrupole couplings", "method": {"name": "r²SCAN", "program": "dft", "known_error": "These runs use's own PAW data, which differ from the ground state's."}, "notes": ["The gradients are for atoms at rest. Vzz is the tensor's principal value of largest size. A coupling is the size of eQVzz/h, for the isotope's tabulated quadrupole moment Q (Stone, IAEA, INDC(NDS)-0833, 2021). A site's number counts its element's sites in the structure's order.", "Spin–orbit coupling is left out, which can move the gradients at and beside Au. In our tests it moved some heavy elements' by next to nothing, and Bi's in Bi₂Se₃ by over half."], "caution": "Some of these results are doubtful; see the notes after them.", "values": {"sites": {"La1": {"Vzz_1e21_V_per_m2": 2.6, "asymmetry": 0.46, "isotope": "139La", "quadrupole_coupling_size_MHz": 13.0, "highest_NQR_line_MHz": 2.72}, "La2": {"Vzz_1e21_V_per_m2": 2.44, "asymmetry": 0.88, "isotope": "139La", "quadrupole_coupling_size_MHz": 12.2, "highest_NQR_line_MHz": 2.39}, "Au": {"Vzz_1e21_V_per_m2": 50.6, "asymmetry": 0.02, "Vzz_axis": "along a", "isotope": "197Au", "quadrupole_coupling_size_MHz": 670, "highest_NQR_line_MHz": 335}, "Ga1": {"Vzz_1e21_V_per_m2": 2.84, "asymmetry": 0.16, "isotope": "69Ga", "quadrupole_coupling_size_MHz": 11.7, "highest_NQR_line_MHz": 5.9}, "Ga2": {"Vzz_1e21_V_per_m2": 3.18, "asymmetry": 0.17, "isotope": "69Ga", "quadrupole_coupling_size_MHz": 13.2, "highest_NQR_line_MHz": 6.61}}}, "structure": {"cell": {"a": 8.478, "b": 8.876, "c": 15.341}, "sites": [["La", "8f", 0.25, 0.25, 0.25], ["La", "8g", 0.2375, 0, 0], ["Au", "8i", 0, 0, 0.168], ["Ga", "8i", 0, 0, 0.3378], ["Ga", "16m", 0, 0.2424, 0.4185]], "relaxed_in": "r²SCAN", "starting_structure": "a calculated one from the Alexandria database"}, "ground_state": {"method": "r²SCAN", "program": "dft", "energy_above_hull_meV_per_atom": 37, "magnetic_order": "none"}, "notes_on_the_results": {"notes": ["By Löwdin's projections in the DFT code, Au's d orbitals hold 9.55 electrons, and dxy + dx²−y² − (dxz + dyz)/2 − dz² is −0.05, with z along the axis of Vzz. These counts move charge from anions to cations, so they compare only between sites with like neighbours, and to about 0.03 electron. A positive imbalance makes Vzz more positive, but uneven p orbitals, which aren't counted, often outweigh it.", "The gradient at Au is less sure than the known error says. Those of linear gold(I) were 11 to 38% too small, and those of square-planar gold(III) up to 1.9 mm/s off, most of all where the measured one is near zero.", "At La1, La2, Ga1 and Ga2, a coarser mesh of k-points may change the gradient by up to a quarter, or by 0.04 × 10²¹ V/m² where it is small.", "Where the asymmetry is near 1, Vzz's sign and axis say little."]}, "run_times": {"this_property": ["r²SCAN single point with electric field gradients (12 atoms, 720 k-points): 44 s on 4 vCPUs (Intel Xeon).", "r²SCAN single point with electric field gradients on a coarser k-mesh as a check (12 atoms, 360 k-points): 86 s on 4 vCPUs (Intel Xeon).", "r²SCAN single point (12 atoms, 360 k-points): 15 s on 16 vCPUs (AMD EPYC).", "Together these used 13 vCPU-minutes."]}}